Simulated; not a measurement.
{"formula": "Cu3PS4", "space_group": "I-42m", "property": "infrared spectrum", "method": {"name": "r²SCAN, from the harmonic vibrations at Γ and the Born charges", "program": "dft", "known_error": "In our tests of r²SCAN on 200 measured infrared and Raman lines of 41 crystals, half of the frequencies were within 1.6% and nine in ten within 7%, soft ones worst, but no intensity was compared with a measurement."}, "notes": ["By symmetry, the optical modes are 2A1 + 2B1, seen in Raman spectra alone; 4B2 + 6E, seen in both Raman and infrared spectra; and A2, seen in neither.", "Only a few kinds of bond are examined in naming a mode's motion, so it may also stretch others.", "The lines are at their harmonic, transverse frequencies. Stability away from Γ wasn't calculated. Intensities are areas, averaged over directions and for a mole of the formula as it's written. A relative one has the largest as 100, and is null where symmetry forbids the line. Brackets give the direction of the field that is absorbed. Only the main shares of the kinetic energy are given.", "The remaining notes are on the crystal's structure and ground state.", "r²SCAN puts Cu's and Ag's filled d levels too high, so such a compound's gap is typically 0.6 to 1.1 eV too narrow, and can close."], "values": {"infrared_active_lines": 10, "strongest_line_cm-1": 447, "its_intensity_km_per_mol": 1145, "total_intensity_km_per_mol": 1921, "highest_polar_longitudinal_frequency_cm-1": 489, "lines": [{"frequency_cm-1": 73, "symmetry": "E (⊥ c)", "relative_intensity": 0, "raman_active": true, "kinetic_energy": "Cu 84%, S 16%"}, {"frequency_cm-1": 94, "symmetry": "B1", "relative_intensity": null, "raman_active": true, "kinetic_energy": "Cu 89%"}, {"frequency_cm-1": 112, "symmetry": "B2 (∥ c)", "relative_intensity": 0, "raman_active": true, "kinetic_energy": "Cu 89%"}, {"frequency_cm-1": 118, "symmetry": "E (⊥ c)", "relative_intensity": 0, "raman_active": true, "kinetic_energy": "Cu 87%"}, {"frequency_cm-1": 177, "symmetry": "E (⊥ c)", "relative_intensity": 6, "raman_active": true, "kinetic_energy": "Cu 48%, S 37%, P 15%"}, {"frequency_cm-1": 198, "symmetry": "B2 (∥ c)", "relative_intensity": 2, "raman_active": true, "kinetic_energy": "Cu 50%, S 35%, P 15%"}, {"frequency_cm-1": 274, "symmetry": "E (⊥ c)", "relative_intensity": 0, "raman_active": true, "kinetic_energy": "S 84%, Cu 16%"}, {"frequency_cm-1": 285, "symmetry": "B2 (∥ c)", "relative_intensity": 0, "raman_active": true, "kinetic_energy": "S 86%"}, {"frequency_cm-1": 293, "symmetry": "E (⊥ c)", "relative_intensity": 7, "raman_active": true, "kinetic_energy": "S 82%"}, {"frequency_cm-1": 298, "symmetry": "A2", "relative_intensity": null, "raman_active": false, "kinetic_energy": "S 100%"}, {"frequency_cm-1": 308, "symmetry": "A1", "relative_intensity": null, "raman_active": true, "kinetic_energy": "S 100%"}, {"frequency_cm-1": 337, "symmetry": "B1", "relative_intensity": null, "raman_active": true, "kinetic_energy": "S 89%"}, {"frequency_cm-1": 361, "symmetry": "A1", "relative_intensity": null, "raman_active": true, "kinetic_energy": "S 100%"}, {"frequency_cm-1": 447, "symmetry": "E (⊥ c)", "relative_intensity": 100, "raman_active": true, "kinetic_energy": "P 62%, S 38%", "motion": "stretches P–S"}, {"frequency_cm-1": 464, "symmetry": "B2 (∥ c)", "relative_intensity": 51, "raman_active": true, "kinetic_energy": "P 63%, S 37%", "motion": "stretches P–S"}]}, "structure": {"cell": {"a": 5.188, "c": 10.201}, "sites": [["Cu", "2a", 0, 0, 0], ["Cu", "4d", 0, 0.5, 0.25], ["P", "2b", 0, 0, 0.5], ["S", "8i", 0.232, 0.232, 0.3805]], "relaxed_in": "r²SCAN", "starting_structure": "a calculated one from the Open Quantum Materials Database"}, "ground_state": {"method": "r²SCAN", "program": "dft", "energy_above_hull_meV_per_atom": 6, "magnetic_order": "none"}, "notes_on_the_results": {"notes": ["The Born charges, as means over directions and each element's atoms, are 0.66 for Cu, 3.25 for P and −1.31 for S. A line's dipole needn't follow from the mean Born charges, since their principal values run from −2.43 to −0.74 for S.", "The remaining notes are on the crystal's structure and ground state.", "The crystal lies 6 meV per atom above another structure of this formula, a measured one (COD 8104123) in space group Pmn2_1."]}, "run_times": {"this_property": ["r²SCAN DFPT Γ-point phonons, permittivity and Born charges with their ground state (8 atoms, 144 k-points, further k-points of its own for the field's response): 47 s on 16 vCPUs (AMD EPYC)."]}}